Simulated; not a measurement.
{"fragment": "SiCl2N(CH3)2", "formula": "SiC2H6NCl2", "face": "δ-Ni₂Si(100)", "about": "Part of a network of reactions for the thermal atomic layer deposition of Ni2Si on itself. The slab was cut from the crystal at rev-vdW-DF2's lattice (a = 5.016, b = 3.715, c = 7.040 Å), and is 6.9 Å thick, with its lowest 44% of atoms held and Ni outermost. In rev-vdW-DF2 it had the lowest surface energy, by only 1 to 3%, of 57 endings of 9 low-index faces that aren't polar, each in its smallest cell, at chemical potentials midway between those of the film's equilibria with its two neighbouring solids. In rev-vdW-DF2's tests of this slab with Cl, CO and an adatom, a finer k-mesh than the energies' moved an energy of adsorption by up to 0.007 eV (0.5%), a wider cell (where the site was the same) by 0.009 eV (0.7%), and more held layers by 0.07 eV (5.0%), where the percentages are of those energies' mean size. The film is taken to be this form of the crystal, though it may grow in another, or be amorphous.", "method": "Plane-wave PAW DFT. rev-vdW-DF2 made the structures and vibrations, from starts that learned potentials proposed, and r²SCAN+rVV10, optB88-vdW and RPBE are single points on those structures. optB88-vdW is close kin to rev-vdW-DF2, so their agreement shows little, and RPBE has no dispersion, so it binds large fragments too weakly. A star marks what is adsorbed. Each fragment is alone in its cell on a clean face, where a film that grows is crowded and rough. Energies are electronic, with no zero-point energy unless they say so. The slab is Ni48Si24, with its lowest 32 atoms held, in a cell of 1.05 nm² by 25 Å, with a dipole correction. Its k-mesh is 2×2 shifted for structures and 3×3 for energies, which are extrapolated from a Gaussian smearing of 0.2 eV. Each energy had a search for lower electronic states. rev-vdW-DF2's also tested for a magnet, and the other methods have spin only where it found one. Free molecules and solids were relaxed in rev-vdW-DF2 too, in cells and meshes of their own, and each method has one cutoff for them and the slab. Atoms count as bonded within 1.22 times the sum of their covalent radii plus 0.1 Å, and hollows of different stacking aren't told apart. Wavenumbers are with the slab held still, so by the reduced mass the stretch of a bond to one of its atoms is too low, by up to about half where that atom is much the lighter.", "search": "The learned potential PET-MAD relaxed 112 starts, which were made by docking it at random sites. It then tried 96 changes to the lowest. Another learned potential relaxed 144 more starts. DFT relaxed 5 of the proposed structures.", "known_errors": ["Against 9 binding energies of H, O and small molecules on Ru, Rh and Ir, derived from measurements, the mean absolute error was 0.33 eV (29% of the mean size) in rev-vdW-DF2, 0.49 (43%) in r²SCAN+rVV10, 0.33 (29%) in optB88-vdW and 0.29 (25%) in RPBE. In rev-vdW-DF2, all of them were too strong. RPBE's error is mostly that of NH₃ and two alkanes, which it binds too weakly or not at all. In rev-vdW-DF2, 7 differences between them of over 0.2 eV (0.61 on average) were 25% off, and 100% had the right sign. So rev-vdW-DF2 missed our pass mark (0.2 eV and 25%, with differences under 50% off and 85% right in sign). Trends between faces are barely tested. No measured case had a halogen, a precursor or a large ligand, or was on Mo or a compound.", "A random 75 early fragments were searched again, about three times as hard and from another seed. In rev-vdW-DF2 that found a state over 0.1 eV lower (3% of a mean formation energy) in 6 of them, by at most 0.8 eV. The larger ones among them had had about 50 to 65 starts on PET-MAD, where later ones have 112."], "first_starts_that_became_something_else_on_PET-MAD": {"SiClN(CH3)2* + Cl*": 5, "SiN(CH3)2* + 2 Cl*": 2}, "formation_energy_eV": {"reaction": "2 CH4(g) + NH3(g) + SiH4(g) + 2 HCl(g) → SiCl2N(CH3)2* + 5.5 H2(g)", "rev-vdW-DF2": -2.25, "r²SCAN+rVV10": -2.32, "optB88-vdW": -2.36, "RPBE": -0.25, "range": "2.11 eV, 118% of their mean size (0.11 eV without RPBE)", "signs": "agree"}, "in_rev-vdW-DF2": {"bonded": "N to 1 Ni; Si to 2 Ni", "bonds_to_the_slab_Å": {"N5–Ni(s)": [2.02], "Si10–Ni(s)": [2.22, 2.57]}, "own_bonds_Å": {"C1–N5": 1.48, "N5–C6": 1.48, "N5–Si10": 1.83, "Si10–Cl11": 2.1, "Si10–Cl12": 2.1}, "bader_charge_e": 0.02, "bader_charges_e": {"C1": 0.31, "N5": -1.34, "C6": 0.31, "Si10": 2.11, "Cl11": -0.74, "Cl12": -0.74}, "work_function_eV": {"clean": 4.95, "with_it": 4.73}, "d_band_centre_of_the_bonded_atoms_when_clean_eV": -1.48, "largest_move_of_a_slab_atom_Å": 0.19, "wavenumbers_cm-1": "26 47 51 96 107 159 176 186 194 243 264 298 305 386 439 487 505 572 904 1011 1077 1107 1133 1213 1387 1412 1413 1428 1431 1444 2913 2916 2985 2987 3008 3010", "poses_and_their_eV_above_it_on_the_structures_mesh": [["N to 1 Ni; Si to 2 Ni", 0.0], ["N to 1 Ni; Si to 2 Ni and 1 Si; Cl to 1 Ni", 0.01], ["N to 1 Ni; Si to 3 Ni; Cl to 1 Ni", 0.04], ["N to 1 Ni; Si to 2 Ni; Cl to 1 Ni", 0.06], ["Si to 3 Ni; Cl to 1 Ni (×2)", 0.29]], "structure_Å": "C1 0.00 0.00 2.75; H2 0.19 0.17 3.82; H3 0.92 -0.36 2.28; H4 -0.78 -0.77 2.63; N5 -0.46 1.25 2.10; C6 -1.73 1.68 2.73; H7 -1.57 1.89 3.81; H8 -2.48 0.89 2.62; H9 -2.11 2.59 2.25; Si10 0.78 2.53 1.67; Cl11 2.53 1.94 2.67; Cl12 0.16 4.25 2.69; Ni(s) -0.63 1.06 0.10; Ni(s) 1.09 2.86 -0.50"}, "run_times": ["a search for a fragment's poses with the learned potential PET-MAD (84 atoms): 576 s on 16 vCPUs (Intel Xeon).", "relaxations with a learned potential, and not DFT (84 atoms): 27 s on one shared H100.", "rev-vdW-DF2 relaxation of a slab, 6 runs (72 to 84 atoms): 23 to 341 s each on 16 vCPUs (AMD EPYC, Intel Xeon).", "rev-vdW-DF2 single point on a slab, with a search for lower electronic states, 4 runs (72 to 84 atoms): 17 to 844 s each on 16 vCPUs (AMD EPYC, Intel Xeon).", "r²SCAN+rVV10 single point on a slab, with a search for lower electronic states, 2 runs (72 to 84 atoms): 100 to 148 s each on 16 vCPUs (AMD EPYC).", "optB88-vdW single point on a slab, with a search for lower electronic states, 2 runs (72 to 84 atoms): 37 to 78 s each on 16 vCPUs (AMD EPYC, Intel Xeon).", "RPBE single point on a slab, with a search for lower electronic states, 2 runs (72 to 84 atoms): 30 to 62 s each on 16 vCPUs (AMD EPYC).", "rev-vdW-DF2 force constants of an adsorbate by finite differences in the DFT code, 2 runs (84 atoms): 1,614 to 1,779 s each on 16 vCPUs (Intel Xeon)."]}